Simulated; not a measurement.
{"formula": "YScRhIr", "space_group": "F-43m", "property": "relaxed structure and formation energy", "method": {"name": "r²SCAN", "program": "our DFT code", "known_error": "On alloys and other crystals with few anions or none in our tests, it missed measured formation enthalpies by 0.05 eV per atom and volumes by 1.5% on average. Its competing phases and elements may have used any of our builds. Put on one zero, their energies agreed within 0.13 meV per atom in nine of ten, but about one magnetic run in fifty ended in another state."}, "notes": ["A learned potential took the relaxation's first steps, and DFT finished it. No distortion of lower symmetry was looked for, except any that an order of spins or orbitals brings, so the crystal may be unstable against one.", "The values with spin–orbit coupling rest on a further run, with no atom moved. All the others leave it out. In our tests on six compounds, our DFT code and VASP differed by 0.01 eV per atom on average in the coupling's effect on the formation energy.", "The hull is built from a list of measured and predicted phases of these elements, in the same method. Most of those were relaxed by a learned potential and then loosely by DFT, which in a few left the potential's cell as it was.", "In our tests the cohesive energies of 22 transition metals missed by 0.4 eV per atom on average, and a compound carries its elements' errors in proportion.", "The states at the Fermi level are averaged over about 0.1 eV.", "Our list of phases has no other structure of this formula, so none was compared."], "structure": {"cell": {"a": 6.635}, "sites": [["Y", "4a", 0, 0, 0], ["Sc", "4b", 0.5, 0.5, 0.5], ["Rh", "4c", 0.25, 0.25, 0.25], ["Ir", "4d", 0.75, 0.75, 0.75]], "relaxed_in": "r²SCAN", "before_relaxation": {"source": "a calculated one from the Alexandria database", "space_group": "F-43m", "cell": {"a": 6.676}, "sites": [["Y", "4a", 0, 0, 0], ["Sc", "4b", 0.5, 0.5, 0.5], ["Rh", "4c", 0.25, 0.25, 0.25], ["Ir", "4d", 0.75, 0.75, 0.75]]}}, "values": {"formation_energy_eV_per_atom": -0.953, "energy_above_hull_meV_per_atom": 49, "cohesive_energy_eV_per_atom": 6.13, "band_gap_eV": 0.0, "states_at_fermi_level_per_eV_per_atom": 0.31, "unenhanced_sommerfeld_coefficient_mJ_per_K2_per_mol_of_atoms": 0.73, "density_g_per_cm3": 9.76, "volume_Å3_per_atom": 18.25, "magnetic_order": "none", "formation_energy_with_spin_orbit_eV_per_atom": -0.94, "band_gap_with_spin_orbit_eV": 0.0, "states_at_fermi_level_with_spin_orbit_per_eV_per_atom": 0.29, "dimensions_of_bonding": 3, "is_polar": false, "nearest_neighbours_Å": {"Sc–Rh": 2.87, "Y–Ir": 2.87, "Y–Rh": 2.87}, "neighbours": {"Y": "4 Rh at 2.87 Å, 4 Ir at 2.87 Å and 6 Sc at 3.32 Å", "Sc": "4 Rh at 2.87 Å, 4 Ir at 2.87 Å and 6 Y at 3.32 Å", "Rh": "4 Sc at 2.87 Å, 4 Y at 2.87 Å and 6 Ir at 3.32 Å", "Ir": "4 Y at 2.87 Å, 4 Sc at 2.87 Å and 6 Rh at 3.32 Å"}, "lowest_mixture_of_other_formulas": [{"formula": "Sc2RhIr", "space_group": "Fm-3m", "share_of_atoms": 0.5, "formation_energy_eV_per_atom": -1.112, "structure_is_from": "the Materials Project"}, {"formula": "Y2RhIr", "space_group": "Fm-3m", "share_of_atoms": 0.5, "formation_energy_eV_per_atom": -0.891, "structure_is_from": "the Materials Project"}], "energy_above_that_mixture_meV_per_atom": 49}, "notes_on_the_results": {"notes": ["The formation energy is relative to hcp Y (ferromagnetic in r²SCAN, unlike the real metal; the moments lower that metal by about 40 meV per Y atom), hcp Sc (ferromagnetic in r²SCAN, unlike the real metal; the moments lower that metal by about 40 meV per Sc atom), fcc Rh and fcc Ir.", "No lower state came from starting with parallel or opposed spins."]}, "run_times": {"relaxation_and_ground_state": ["The learned potential PET-MAD, first guess at the structure, which DFT may not use (4 atoms): 18 s on 4 vCPUs (Intel Xeon).", "Our DFT code, r²SCAN single point, 8 runs: from 5 s (4 atoms, 432 k-points, light settings) to 19 s (8 atoms, 216 k-points, spin-polarised, light settings) on 4 vCPUs (AMD EPYC), summing to 74 s.", "Our DFT code, r²SCAN relaxation, 2 runs (4 atoms): 9 s (8×8×8 k-mesh, 3 steps) and 15 s (14×14×14 k-mesh, 4 steps) on 4 vCPUs (AMD EPYC).", "Our DFT code, r²SCAN single point with band energies (4 atoms, 9×9×9 k-mesh, bands at 108 k-points): 9 s on 4 vCPUs (AMD EPYC).", "Our DFT code, r²SCAN single point with density of states (4 atoms, 12×12×12 k-mesh): 8 s on 4 vCPUs (AMD EPYC).", "Our DFT code, r²SCAN+SOC single point with density of states (4 atoms, 12×12×12 k-mesh): 10 s on 16 vCPUs (AMD EPYC).", "Together these used 12 vCPU-minutes."]}}